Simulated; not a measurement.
{"formula": "BaSrBiInO6", "space_group": "F-43m", "property": "relaxed structure and formation energy", "method": {"name": "r²SCAN", "program": "dft", "known_error": "On oxides and halides in our tests, it missed measured formation enthalpies by 0.07 eV per atom and volumes by 1% on average. Its competing phases and elements may have used any of our builds. Put on one zero, their energies agreed within 0.13 meV per atom in nine of ten, but about one magnetic run in fifty ended in another state."}, "notes": ["A learned potential took the relaxation's first steps, and DFT finished it. No distortion of lower symmetry was looked for, except any that an order of spins or orbitals brings, so the crystal may be unstable against one.", "The values with spin–orbit coupling rest on a further run, with no atom moved. All the others leave it out. In our tests on four compounds of Pb, formation energies lay 0.12 eV per atom below measured enthalpies on average without the coupling, and 0.03 below with it.", "The hull is built from a list of measured and predicted phases of these elements, in the same method. Most of those were relaxed by a learned potential and then loosely by DFT, which in a few left the potential's cell as it was.", "Without spin–orbit coupling, which lowers free atoms of Tl, Pb, Bi and Po, the cohesive energy is too high.", "The relaxed crystal is itself among the listed phases, one from the Materials Project.", "The gap of an oxide of Zn, Cd, In or tetravalent Sn in r²SCAN is often half the real one."], "caution": "Some of these results are doubtful; see the notes after them.", "structure": {"cell": {"a": 8.398}, "sites": [["Ba", "4a", 0, 0, 0], ["Sr", "4b", 0.5, 0.5, 0.5], ["Bi", "4c", 0.25, 0.25, 0.25], ["In", "4d", 0.75, 0.75, 0.75], ["O", "24g", 0.0028, 0.25, 0.25]], "relaxed_in": "r²SCAN", "before_relaxation": {"source": "a calculated one from the Materials Project", "space_group": "F-43m", "cell": {"a": 8.529}, "sites": [["Ba", "4a", 0, 0, 0], ["Sr", "4b", 0.5, 0.5, 0.5], ["Bi", "4c", 0.25, 0.25, 0.25], ["In", "4d", 0.75, 0.75, 0.75], ["O", "24g", 0.0018, 0.25, 0.25]]}}, "values": {"formation_energy_eV_per_atom": -2.1, "energy_above_hull_meV_per_atom": 46, "cohesive_energy_eV_per_atom": 4.66, "band_gap_eV": 0.29, "gap_is_direct": true, "least_direct_gap_eV": 0.29, "density_g_per_cm3": 7.23, "volume_Å3_per_atom": 14.81, "magnetic_order": "none", "formation_energy_with_spin_orbit_eV_per_atom": -2.052, "band_gap_with_spin_orbit_eV": 0.32, "least_direct_gap_with_spin_orbit_eV": 0.32, "dimensions_of_bonding": 3, "is_polar": false, "nearest_neighbours_Å": {"Bi–O": 2.08, "In–O": 2.12, "Ba–O": 2.97, "Sr–O": 2.97}, "neighbours": {"Ba": "12 O at 2.97 Å [BaO₁₂ cuboctahedron]", "Sr": "12 O at 2.97 Å [SrO₁₂ cuboctahedron]", "Bi": "6 O at 2.08 Å [BiO₆ octahedron]", "In": "6 O at 2.12 Å [InO₆ octahedron]", "O": "1 Bi at 2.08 Å, 1 In at 2.12 Å (Bi–O–In 180°), 2 Ba at 2.97 Å and 2 Sr at 2.97 Å"}, "shortest_distances_of_other_pairs_Å": {"Ba–Bi": 3.64, "Ba–In": 3.64, "Sr–Bi": 3.64, "Sr–In": 3.64}, "lowest_mixture_of_other_formulas": [{"formula": "Ba2BiInO6", "space_group": "Pn-3", "share_of_atoms": 0.5, "formation_energy_eV_per_atom": -2.137, "structure_is_from": "the Materials Project"}, {"formula": "Sr2BiInO6", "space_group": "P2_1/c", "share_of_atoms": 0.5, "formation_energy_eV_per_atom": -2.155, "structure_is_from": "Alexandria"}], "energy_above_that_mixture_meV_per_atom": 46}, "notes_on_the_results": {"notes": ["With a gap as narrow as this crystal's, r²SCAN can put the wrong valley lowest, as it does in Ge.", "Through its 12 O, Ba shares faces with 6 Sr, 4 Bi and 4 In, and corners with 12 Ba. Through its 12 O, Sr shares faces with 6 Ba, 4 Bi and 4 In, and corners with 12 Sr. Through its 6 O, Bi shares faces with 4 Ba and 4 Sr, and corners with 6 In. Through its 6 O, In shares faces with 4 Ba and 4 Sr, and corners with 6 Bi.", "The formation energy is relative to bcc Ba, fcc Sr (ferromagnetic in r²SCAN, unlike the real metal; the moments lower that metal by about 8 meV per Sr atom), rhombohedral Bi, tetragonal In and O₂ molecules.", "Another structure of this formula, one from the Materials Project in space group P4_2/nnm, lies 33 meV per atom below the crystal. That structure has a formation energy of −2.133 eV per atom and 14.7 Å³ per atom, and is listed with 40 atoms in its primitive cell. On its own mesh of k-points, that structure's gap is 1.0 eV in r²SCAN (a full calculation, which looks between those k-points, may find it up to 1 eV narrower, or closed).", "No moments survive from a start with parallel spins.", "The band gap is direct, at Γ.", "Spin–orbit coupling changes the gap by at most a third, and on average narrows the direct gaps by under a third of the least one, so the bands are taken not to be inverted by it."]}, "run_times": {"relaxation_and_ground_state": ["The learned potential PET-MAD, first guess at the structure, which DFT may not use (10 atoms): 10 s on 4 vCPUs (Intel Xeon).", "r²SCAN single point, 5 runs (10 atoms): from 6 s (5×5×5 k-mesh, light settings) to 8 s (5×5×5 k-mesh, spin-polarised, light settings) on 4 vCPUs, summing to 35 s.", "r²SCAN relaxation (10 atoms, 5×5×5 k-mesh, 5 steps): 6 s on 4 vCPUs (AMD EPYC 9R45).", "r²SCAN single point with band energies, 2 runs (10 atoms, 6×6×6 k-mesh): 12 s (bands at 2 k-points) and 14 s (bands at 47 k-points) on 4 vCPUs (Intel Xeon).", "r²SCAN+SOC single point with band energies (10 atoms, 5×5×5 k-mesh, bands at 6 k-points): 10 s on 4 vCPUs (AMD EPYC 9R45).", "r²SCAN+SOC single point with band energies (10 atoms, 5×5×5 k-mesh, with a search for the band edges over many further k-points): 4 s on one H100 GPU.", "Together these used 5.8 vCPU-minutes and 4 s of an H100."]}}